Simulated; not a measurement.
{"series": "(MeCp)* (MeCp is methylcyclopentadienyl, C6H7), on the clean faces of conductors", "what_changes": "the face", "about": "These values are gathered from the members' own records, and the series may have further members that aren't given here. A pair of members is compared in the methods that have both. The methods disagree on it if two put it in opposite orders, each by more than any stated margin, and it's otherwise too close to tell if one is within that margin. Signs are counted likewise. A percentage is null where the mean size is within the margin. Agreement between methods doesn't show that they're right.", "quantities": [{"quantity": "the energy of 6 CH4(g) → (MeCp)* + 8.5 H2(g), in eV", "methods_and_checks": ["Plane-wave PAW DFT. rev-vdW-DF2 made the structures and vibrations, from starts that learned potentials proposed, and r²SCAN+rVV10, optB88-vdW and RPBE are single points on those structures. optB88-vdW is close kin to rev-vdW-DF2, so their agreement shows little, and RPBE has no dispersion, so it binds large fragments too weakly. A star marks what is adsorbed. Each fragment is alone in its cell on a clean face, where a film that grows is crowded and rough. Energies are electronic, with no zero-point energy unless they say so. Against 9 binding energies of H, O and small molecules on Ru, Rh and Ir, derived from measurements, the mean absolute error was 0.33 eV (29% of the mean size) in rev-vdW-DF2, 0.49 (43%) in r²SCAN+rVV10, 0.33 (29%) in optB88-vdW and 0.29 (25%) in RPBE. In rev-vdW-DF2, all of them were too strong. RPBE's error is mostly that of NH₃ and two alkanes, which it binds too weakly or not at all. In rev-vdW-DF2, 7 differences between them of over 0.2 eV (0.61 on average) were 25% off, and 100% had the right sign. So rev-vdW-DF2 missed our pass mark (0.2 eV and 25%, with differences under 50% off and 85% right in sign). Trends between faces are barely tested. No measured case had a halogen, a precursor or a large ligand, or was on Mo or a compound."], "members": [{"member": "Al₃Sc(111)", "rev-vdW-DF2": 4.85, "r²SCAN+rVV10": 5.69, "optB88-vdW": 4.81, "RPBE": 6.64}, {"member": "D0₂₃-ZrAl₃(110)", "rev-vdW-DF2": 5.29, "r²SCAN+rVV10": 6.08, "optB88-vdW": 5.22, "RPBE": 6.81}, {"member": "HfN(100)", "rev-vdW-DF2": 4.55, "r²SCAN+rVV10": 5.04, "optB88-vdW": 4.37, "RPBE": 6.42}, {"member": "HfSi(210)", "rev-vdW-DF2": 4.84, "r²SCAN+rVV10": 5.65, "optB88-vdW": 4.77, "RPBE": 6.65}, {"member": "Ir(100)", "rev-vdW-DF2": 3.3, "r²SCAN+rVV10": 3.74, "optB88-vdW": 3.42, "RPBE": 5.59}, {"member": "Ir(111)", "rev-vdW-DF2": 4.09, "r²SCAN+rVV10": 4.54, "optB88-vdW": 4.22, "RPBE": 6.44}, {"member": "Ir(211)", "rev-vdW-DF2": 3.53, "r²SCAN+rVV10": 3.98, "optB88-vdW": 3.64, "RPBE": 5.6}, {"member": "Pt(111)", "rev-vdW-DF2": 4.35, "r²SCAN+rVV10": 4.74, "optB88-vdW": 4.47, "RPBE": 6.71}, {"member": "PtSi(011)", "rev-vdW-DF2": 5.1, "r²SCAN+rVV10": 5.64, "optB88-vdW": 5.12, "RPBE": 6.8}, {"member": "Rh(100)", "rev-vdW-DF2": 3.6, "r²SCAN+rVV10": 4.04, "optB88-vdW": 3.68, "RPBE": 5.91}, {"member": "Rh(111)", "rev-vdW-DF2": 4.05, "r²SCAN+rVV10": 4.52, "optB88-vdW": 4.13, "RPBE": 6.35}, {"member": "Rh(211)", "rev-vdW-DF2": 3.87, "r²SCAN+rVV10": 4.39, "optB88-vdW": 3.93, "RPBE": 5.96}, {"member": "Ru(0001)", "rev-vdW-DF2": 4.0, "r²SCAN+rVV10": 4.53, "optB88-vdW": 4.13, "RPBE": 6.34}, {"member": "ScSi(010)", "rev-vdW-DF2": 4.27, "r²SCAN+rVV10": 5.01, "optB88-vdW": 4.16, "RPBE": 6.03}, {"member": "ZrSi₂(021)", "rev-vdW-DF2": 5.39, "r²SCAN+rVV10": 6.14, "optB88-vdW": 5.34, "RPBE": 7.21}], "agreement": {"margin": 0.05, "all methods but RPBE": {"on_each_member's_sign": {"agree": 15, "disagree": 0}, "on_each_pair's_order": {"agree": 92, "disagree": 3, "too_close_to_tell": 10}}, "all methods": {"on_each_member's_sign": {"agree": 15, "disagree": 0}, "on_each_pair's_order": {"agree": 86, "disagree": 7, "too_close_to_tell": 12}}, "r²SCAN+rVV10 against rev-vdW-DF2": {"on_each_member's_sign": {"agree": 15, "disagree": 0}, "on_each_pair's_order": {"agree": 97, "disagree": 1, "too_close_to_tell": 7}, "mean_difference": 0.577, "mean_absolute_difference_as_percent_of_the_mean_size": 13.3, "mean_absolute_difference_in_changes_between_members_as_percent_of_their_mean_size": 23.2}, "optB88-vdW against rev-vdW-DF2": {"on_each_member's_sign": {"agree": 15, "disagree": 0}, "on_each_pair's_order": {"agree": 97, "disagree": 2, "too_close_to_tell": 6}, "mean_difference": 0.022, "mean_absolute_difference_as_percent_of_the_mean_size": 2.1, "mean_absolute_difference_in_changes_between_members_as_percent_of_their_mean_size": 15.1}, "RPBE against rev-vdW-DF2": {"on_each_member's_sign": {"agree": 15, "disagree": 0}, "on_each_pair's_order": {"agree": 92, "disagree": 6, "too_close_to_tell": 7}, "mean_difference": 2.03, "mean_absolute_difference_as_percent_of_the_mean_size": 46.7, "mean_absolute_difference_in_changes_between_members_as_percent_of_their_mean_size": 43.1}}}]}